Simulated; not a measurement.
{"material": "amorphous Zr₀.₆Si₀.₄O₂ on monolayer WS₂", "family": "amorphous insulators on monolayer channels", "design": {"channel": "WS2", "host": "Zr", "guest": "Si", "share": 0.4, "nitrogen": 0}, "what": "one periodic stack of amorphous Zr₀.₆Si₀.₄O₂ and monolayer WS₂, with two interfaces", "formula": "W12Zr24H8O84S24Si16", "method": "A stack is periodic, with one perfect trigonal prismatic sheet of 12 formula units between the two faces of a film of the insulator. The film was melted and quenched alone by the learned potential PET-MAD, with every mass set to 25 u, and four hydrogens on each face, which extra anions balance (two H₂O in an oxide). Restraints kept it within 21 Å, the anions apart, and each hydrogen on an anion near its face. That potential, with D3's dispersion, laid the sheet on the film and set the stack's height. Then r²SCAN+rVV10 relaxed its atoms for up to about eight steps at Γ, and r²SCAN at one other k-point lined up the sheet and the film's middle by the potentials at their atoms. The insulator's edges are medians over 6 cells of the glass alone, which PET-MAD quenched and r²SCAN relaxed. They are from PBE0 with 1/ε∞ of exact exchange, in one snapshot of PET-MAD's zero-point and 300 K vibrations. The sheet is cut from the 2H crystal, as r²SCAN+rVV10 relaxes that. Its edges are the free sheet's in HSE06, each moved as spin–orbit coupling moves r²SCAN's. The code is our DFT code, but for the crystal, the spin–orbit shifts and the glass's ε∞, which are VASP's.", "check_against_measurements": {"summary": "This method failed its check, against 20 barriers for holes by photoemission on MoS₂ and WS₂ of one or more layers. A change of insulator was 1.31 eV off (root mean square), where 0.5 was allowed and predicting no change gives 1.28. The values were 1.0 eV off, and the worst, one each of TiO₂ and ZnO, 2.5 eV. Three changes of channel on silica were 0.95 eV off, against 0.57. Six conduction edges by internal photoemission were from 0.4 eV too low to 1.4 eV too high. These figures are from before hydrogen was tethered to the anions in the melt. The channel's gap, which the barrier for electrons subtracts, is unchecked, as are the density, the permittivity and the bonds.", "properties": {}}, "caveats": ["The barriers rest on the dipoles of the film's faces, which the potential and the assumed amount of hydrogen set, and the standard errors leave that out. The potential feels no long-range field, and nothing keeps a film unpolarised. So a stack's barriers are for the film's middle, between faces whose own can differ by 2 eV. An insulator that is grown on a sheet may meet it quite differently, and its screening of the sheet's gap isn't included.", "A stack has a gap if r²SCAN gives it over 0.3 eV at its one k-point. The others are averaged in, and the mean is unsound if they are the majority.", "By our own rule, a cell is partly crystallised if its cations' strongest Bragg peak is over half a perfect crystal's. Glassy ones have 0.15 to 0.4 of it, and some lie between.", "The hybrid's gaps of these glasses can miss those of real films by about 2 eV either way. Silica's is 9.9 eV against a measured 8.9 (Afanas'ev and Stesmans, 2000).", "The quick quench leaves defects in some films, such as molecules of water, or silicon with under four anions."], "against_photoemission": "This very pair wasn't compared. In the check's ZrO₂ on monolayer WS₂, the barrier for holes is 0.57 eV below one group's measured value. This design may miss by another amount.", "this_stack": {"electron_barrier_ev": 2.095, "hole_barrier_ev": 2.545, "r2scan_gap_at_one_k_point_ev": 2.49}, "mean_of_all_stacks": {"electron_barrier_ev": 1.64, "hole_barrier_ev": 2.997, "percent_with_a_gap": 100.0}, "partly_crystallised": false, "strongest_bragg_peak_of_the_cations": 0.231, "closest_pair_across_without_hydrogen": {"atoms": "S–O", "angstrom": 2.97}, "hydrogens_on_no_anion": 0, "oxygens_with_two_or_more_hydrogens": 1, "silicons_with_under_four_anions": 0, "quench_ps": 13.8, "structure_from_learned_potential": {"lattice_angstrom": [[10.97, 0.0, 0.0], [-5.485, 9.5, 0.0], [0.0, 0.0, 26.633]], "sites_fractional": [["W", 0.1789, 0.6879, 0.0588], ["S", 0.8451, 0.3537, 0.0006], ["S", 0.8472, 0.3558, 0.1175], ["W", 0.3458, 0.0207, 0.0597], ["S", 0.0122, 0.6878, 0.0001], ["S", 0.0117, 0.687, 0.1176], ["W", 0.1784, 0.1866, 0.0592], ["S", 0.8467, 0.8551, 0.9999], ["S", 0.8445, 0.8533, 0.1173], ["W", 0.3452, 0.5212, 0.0585], ["S", 0.0126, 0.1873, 0.0005], ["S", 0.012, 0.1878, 0.1175], ["W", 0.5119, 0.8538, 0.0589], ["S", 0.1783, 0.5207, 0.0001], ["S", 0.1789, 0.5213, 0.1171], ["W", 0.5129, 0.355, 0.0593], ["S", 0.1799, 0.0209, 0.001], ["S", 0.1786, 0.0208, 0.118], ["W", 0.6786, 0.6882, 0.0579], ["S", 0.3454, 0.3527, 0.0006], ["S", 0.3451, 0.3551, 0.1175], ["W", 0.8452, 0.0202, 0.059], ["S", 0.5111, 0.6875, 0.9995], ["S", 0.5118, 0.6869, 0.1171], ["W", 0.6801, 0.1877, 0.0599], ["S", 0.3458, 0.8558, 0.0004], ["S", 0.3455, 0.8537, 0.1178], ["W", 0.8457, 0.5216, 0.0588], ["S", 0.5145, 0.1881, 0.0023], ["S", 0.5133, 0.189, 0.1184], ["W", 0.012, 0.8538, 0.0591], ["S", 0.6785, 0.5198, 0.9999], ["S", 0.6789, 0.5236, 0.1165], ["W", 0.0125, 0.3543, 0.0589], ["S", 0.6787, 0.0218, 0.0007], ["S", 0.6787, 0.02, 0.1179], ["O", 0.971, 0.6581, 0.5123], ["O", 0.5694, 0.7401, 0.3821], ["O", 0.3992, 0.7205, 0.6289], ["O", 0.9407, 0.1427, 0.5879], ["Zr", 0.8556, 0.6966, 0.6751], ["Zr", 0.2144, 0.2462, 0.3885], ["O", 0.1252, 0.5167, 0.6273], ["O", 0.539, 0.9706, 0.4508], ["Si", 0.0366, 0.2161, 0.7465], ["O", 0.4318, 0.5298, 0.4706], ["Zr", 0.776, 0.3203, 0.5041], ["O", 0.6617, 0.4732, 0.6885], ["Si", 0.3909, 0.8524, 0.5987], ["Zr", 0.0396, 0.2623, 0.521], ["Zr", 0.6726, 0.1632, 0.3188], ["O", 0.2031, 0.9067, 0.292], ["Zr", 0.0256, 0.5287, 0.7495], ["O", 0.7054, 0.127, 0.5572], ["Zr", 0.6932, 0.1465, 0.7824], ["O", 0.1061, 0.6836, 0.4252], ["O", 0.574, 0.2041, 0.3773], ["O", 0.7222, 0.5531, 0.8332], ["Zr", 0.1803, 0.747, 0.5021], ["O", 0.8179, 0.8286, 0.8167], ["O", 0.8405, 0.1846, 0.4782], ["Zr", 0.4416, 0.0781, 0.4394], ["O", 0.9093, 0.8112, 0.4617], ["O", 0.71, 0.8303, 0.5245], ["O", 0.007, 0.7617, 0.8428], ["O", 0.7953, 0.9489, 0.4259], ["Zr", 0.6086, 0.446, 0.6094], ["O", 0.2988, 0.1171, 0.714], ["O", 0.9943, 0.0663, 0.4973], ["Zr", 0.8889, 0.6116, 0.4323], ["O", 0.139, 0.6417, 0.8076], ["O", 0.1711, 0.3513, 0.4496], ["O", 0.2723, 0.9429, 0.4764], ["Zr", 0.7405, 0.8793, 0.7572], ["O", 0.4356, 0.2985, 0.5584], ["O", 0.8811, 0.1165, 0.7733], ["O", 0.4005, 0.3742, 0.64], ["Zr", 0.819, 0.7113, 0.5353], ["O", 0.1805, 0.4322, 0.2327], ["O", 0.3007, 0.6024, 0.4011], ["Zr", 0.4769, 0.5199, 0.7046], ["O", 0.5635, 0.1094, 0.8409], ["O", 0.6895, 0.0022, 0.3453], ["O", 0.0291, 0.1605, 0.69], ["O", 0.112, 0.2908, 0.339], ["O", 0.4825, 0.0828, 0.2848], ["O", 0.8656, 0.6499, 0.7568], ["O", 0.2396, 0.792, 0.573], ["O", 0.8526, 0.423, 0.438], ["O", 0.2225, 0.3379, 0.5583], ["Si", 0.4013, 0.067, 0.8519], ["Si", 0.2556, 0.6144, 0.6627], ["Zr", 0.9225, 0.4583, 0.6149], ["O", 0.1702, 0.215, 0.7737], ["O", 0.7422, 0.4434, 0.212], ["O", 0.7171, 0.3774, 0.3108], ["Zr", 0.2457, 0.9211, 0.6926], ["Zr", 0.6748, 0.4178, 0.7593], ["Si", 0.7024, 0.4745, 0.2671], ["O", 0.512, 0.8734, 0.5578], ["Si", 0.8597, 0.7084, 0.8137], ["O", 0.4032, 0.961, 0.6414], ["O", 0.5912, 0.6715, 0.7529], ["O", 0.9741, 0.7343, 0.3597], ["Si", 0.3456, 0.0413, 0.3191], ["Si", 0.9495, 0.971, 0.4478], ["O", 0.5048, 0.5814, 0.8514], ["O", 0.3493, 0.1466, 0.8138], ["O", 0.3287, 0.1768, 0.334], ["O", 0.1758, 0.8712, 0.7636], ["O", 0.1895, 0.1186, 0.6094], ["O", 0.4067, 0.459, 0.3619], ["O", 0.3856, 0.6649, 0.3093], ["O", 0.8114, 0.6418, 0.2784], ["O", 0.5671, 0.2383, 0.4853], ["O", 0.8082, 0.838, 0.338], ["O", 0.7165, 0.3712, 0.5727], ["Zr", 0.5071, 0.4048, 0.4912], ["O", 0.293, 0.8975, 0.8519], ["Si", 0.7903, 0.1302, 0.6079], ["O", 0.4506, 0.368, 0.7584], ["O", 0.405, 0.2803, 0.4267], ["O", 0.3853, 0.1179, 0.9081], ["O", 0.7126, 0.5364, 0.481], ["Si", 0.1581, 0.7957, 0.8168], ["Zr", 0.6269, 0.7875, 0.5974], ["O", 0.8229, 0.2621, 0.6433], ["Zr", 0.0501, 0.3796, 0.29], ["Si", 0.2862, 0.5239, 0.4564], ["O", 0.8509, 0.2443, 0.2795], ["O", 0.0629, 0.3747, 0.7463], ["Zr", 0.9951, 0.0193, 0.6387], ["Si", 0.8237, 0.6996, 0.3353], ["O", 0.6081, 0.5802, 0.558], ["Zr", 0.6807, 0.9882, 0.4983], ["O", 0.6088, 0.9517, 0.7599], ["O", 0.5449, 0.4386, 0.2811], ["O", 0.0602, 0.8617, 0.6603], ["O", 0.3313, 0.9456, 0.3688], ["Si", 0.7138, 0.8856, 0.3717], ["Zr", 0.1613, 0.7332, 0.356], ["Si", 0.3118, 0.2049, 0.7638], ["O", 0.9635, 0.3905, 0.5447], ["O", 0.8332, 0.3842, 0.7829], ["O", 0.6239, 0.6493, 0.6507], ["Zr", 0.5399, 0.3674, 0.3534], ["O", 0.3071, 0.529, 0.6972], ["O", 0.8481, 0.8351, 0.5996], ["O", 0.716, 0.9748, 0.6342], ["O", 0.214, 0.7063, 0.6995], ["O", 0.0722, 0.0508, 0.4061], ["O", 0.8558, 0.8768, 0.6999], ["O", 0.5954, 0.2187, 0.7422], ["O", 0.0834, 0.5632, 0.3159], ["Si", 0.3001, 0.277, 0.5932], ["O", 0.8398, 0.6051, 0.6057], ["Si", 0.4216, 0.6135, 0.3621], ["O", 0.7181, 0.5731, 0.3746], ["O", 0.9331, 0.5483, 0.6848], ["O", 0.2356, 0.5974, 0.4959], ["H", 0.1783, 0.907, 0.2574], ["H", 0.352, 0.602, 0.2807], ["H", 0.2236, 0.3964, 0.2103], ["H", 0.6879, 0.3487, 0.1997], ["H", 0.5046, 0.6539, 0.8717], ["H", 0.4038, 0.2131, 0.9097], ["H", 0.515, 0.6154, 0.8167], ["H", 0.6436, 0.5638, 0.8475]]}, "structure_after_r2scan": {"lattice_angstrom": [[10.97, 0.0, 0.0], [-5.485, 9.5, 0.0], [0.0, 0.0, 26.633]], "sites_fractional": [["W", 0.2103, 0.7582, 0.0574], ["S", 0.8771, 0.4251, 0.9983], ["S", 0.8788, 0.4256, 0.1161], ["W", 0.3761, 0.0907, 0.0575], ["S", 0.0436, 0.7584, 0.9984], ["S", 0.0434, 0.758, 0.1164], ["W", 0.21, 0.2579, 0.0577], ["S", 0.8773, 0.9253, 0.9983], ["S", 0.8763, 0.9247, 0.1162], ["W", 0.3767, 0.5917, 0.0573], ["S", 0.0439, 0.2579, 0.9984], ["S", 0.043, 0.2582, 0.1163], ["W", 0.5432, 0.925, 0.0574], ["S", 0.2105, 0.592, 0.9982], ["S", 0.2102, 0.5916, 0.1162], ["W", 0.5442, 0.4262, 0.0578], ["S", 0.2096, 0.0914, 0.9989], ["S", 0.2096, 0.091, 0.1166], ["W", 0.7103, 0.7586, 0.057], ["S", 0.377, 0.4245, 0.9987], ["S", 0.3766, 0.4254, 0.1166], ["W", 0.8767, 0.0914, 0.0573], ["S", 0.5431, 0.7584, 0.9982], ["S", 0.5436, 0.7583, 0.1161], ["W", 0.7115, 0.2586, 0.0575], ["S", 0.3765, 0.9247, 0.9985], ["S", 0.3766, 0.9244, 0.1165], ["W", 0.8769, 0.5916, 0.0574], ["S", 0.5445, 0.2594, 0.9995], ["S", 0.5431, 0.2575, 0.116], ["W", 0.0432, 0.9248, 0.0575], ["S", 0.7102, 0.5915, 0.9983], ["S", 0.7111, 0.5938, 0.1161], ["W", 0.044, 0.4251, 0.0571], ["S", 0.7101, 0.0917, 0.9984], ["S", 0.7102, 0.0913, 0.1164], ["O", 0.9628, 0.6377, 0.5133], ["O", 0.5586, 0.7194, 0.3825], ["O", 0.392, 0.7008, 0.6292], ["O", 0.9322, 0.1198, 0.5882], ["Zr", 0.8474, 0.6761, 0.6755], ["Zr", 0.2055, 0.226, 0.3895], ["O", 0.1187, 0.496, 0.6279], ["O", 0.532, 0.9534, 0.4513], ["Si", 0.0303, 0.1973, 0.7466], ["O", 0.4227, 0.5096, 0.4715], ["Zr", 0.768, 0.2991, 0.5048], ["O", 0.6534, 0.4516, 0.6889], ["Si", 0.3845, 0.8337, 0.5992], ["Zr", 0.0314, 0.2411, 0.5217], ["Zr", 0.6643, 0.1451, 0.3188], ["O", 0.1952, 0.8867, 0.2924], ["Zr", 0.0201, 0.5109, 0.7499], ["O", 0.6984, 0.1064, 0.5576], ["Zr", 0.6877, 0.1279, 0.7832], ["O", 0.0976, 0.6672, 0.4261], ["O", 0.5697, 0.1886, 0.3776], ["O", 0.7138, 0.5327, 0.8331], ["Zr", 0.1718, 0.7288, 0.5024], ["O", 0.8089, 0.8084, 0.8172], ["O", 0.8319, 0.1643, 0.4787], ["Zr", 0.4343, 0.0608, 0.4396], ["O", 0.9018, 0.7914, 0.4621], ["O", 0.7031, 0.8103, 0.5252], ["O", 0.998, 0.7411, 0.8434], ["O", 0.7851, 0.9278, 0.4263], ["Zr", 0.6004, 0.4241, 0.6104], ["O", 0.2908, 0.0971, 0.7145], ["O", 0.9857, 0.046, 0.4969], ["Zr", 0.8797, 0.5924, 0.4324], ["O", 0.1312, 0.6219, 0.8086], ["O", 0.1622, 0.3313, 0.451], ["O", 0.2656, 0.9257, 0.4771], ["Zr", 0.7337, 0.8604, 0.7573], ["O", 0.4278, 0.2785, 0.559], ["O", 0.8754, 0.097, 0.7733], ["O", 0.3922, 0.354, 0.6408], ["Zr", 0.8108, 0.6907, 0.5358], ["O", 0.1865, 0.4295, 0.2371], ["O", 0.2909, 0.5818, 0.4024], ["Zr", 0.4699, 0.5008, 0.7053], ["O", 0.5561, 0.0865, 0.8411], ["O", 0.6777, 0.9815, 0.3457], ["O", 0.0231, 0.1419, 0.69], ["O", 0.1077, 0.2777, 0.3408], ["O", 0.4736, 0.0629, 0.2852], ["O", 0.8582, 0.6309, 0.7572], ["O", 0.233, 0.773, 0.5734], ["O", 0.8443, 0.4047, 0.4391], ["O", 0.2143, 0.3171, 0.559], ["Si", 0.3951, 0.0478, 0.8526], ["Si", 0.2488, 0.5948, 0.6633], ["Zr", 0.9159, 0.4385, 0.6153], ["O", 0.1635, 0.196, 0.7742], ["O", 0.7148, 0.4314, 0.2086], ["O", 0.7015, 0.3566, 0.3073], ["Zr", 0.2378, 0.9011, 0.6933], ["Zr", 0.6674, 0.3978, 0.7599], ["Si", 0.6861, 0.4581, 0.2656], ["O", 0.5052, 0.8534, 0.5582], ["Si", 0.851, 0.6884, 0.8141], ["O", 0.3966, 0.9414, 0.6423], ["O", 0.5852, 0.6525, 0.7531], ["O", 0.9654, 0.7158, 0.3599], ["Si", 0.3368, 0.0226, 0.3193], ["Si", 0.9403, 0.9501, 0.4475], ["O", 0.4925, 0.5522, 0.8516], ["O", 0.3424, 0.1265, 0.8141], ["O", 0.3208, 0.1583, 0.3342], ["O", 0.1672, 0.85, 0.7643], ["O", 0.1824, 0.0969, 0.6097], ["O", 0.3979, 0.4385, 0.3643], ["O", 0.3725, 0.6407, 0.3101], ["O", 0.8008, 0.6231, 0.2785], ["O", 0.5608, 0.2215, 0.4856], ["O", 0.798, 0.8181, 0.3386], ["O", 0.7081, 0.3489, 0.5737], ["Zr", 0.4995, 0.3856, 0.4918], ["O", 0.2838, 0.8787, 0.8533], ["Si", 0.7828, 0.1089, 0.6083], ["O", 0.4438, 0.3483, 0.7589], ["O", 0.3958, 0.2587, 0.4276], ["O", 0.3865, 0.1055, 0.9082], ["O", 0.704, 0.5201, 0.481], ["Si", 0.15, 0.776, 0.818], ["Zr", 0.6184, 0.7655, 0.5979], ["O", 0.8183, 0.2422, 0.6434], ["Zr", 0.0447, 0.365, 0.2913], ["Si", 0.2769, 0.5036, 0.4577], ["O", 0.8467, 0.2272, 0.2818], ["O", 0.0561, 0.356, 0.7464], ["Zr", 0.9875, 0.998, 0.6395], ["Si", 0.8148, 0.6802, 0.3355], ["O", 0.6, 0.5598, 0.5592], ["Zr", 0.6726, 0.9667, 0.4985], ["O", 0.6027, 0.9341, 0.7595], ["O", 0.5315, 0.4257, 0.2828], ["O", 0.0518, 0.8401, 0.6609], ["O", 0.3237, 0.9297, 0.3696], ["Si", 0.7028, 0.8652, 0.372], ["Zr", 0.1534, 0.7163, 0.3569], ["Si", 0.3051, 0.1855, 0.7643], ["O", 0.9556, 0.3697, 0.5453], ["O", 0.8266, 0.3657, 0.7826], ["O", 0.6174, 0.6291, 0.6515], ["Zr", 0.5307, 0.3494, 0.3532], ["O", 0.3009, 0.5108, 0.6984], ["O", 0.84, 0.8146, 0.6003], ["O", 0.7072, 0.9535, 0.6348], ["O", 0.2061, 0.6864, 0.6998], ["O", 0.0614, 0.0292, 0.4054], ["O", 0.8485, 0.8569, 0.7003], ["O", 0.587, 0.1985, 0.7437], ["O", 0.0702, 0.5442, 0.3184], ["Si", 0.2922, 0.2562, 0.5939], ["O", 0.8307, 0.5841, 0.606], ["Si", 0.4105, 0.592, 0.3629], ["O", 0.71, 0.5528, 0.3746], ["O", 0.9246, 0.5275, 0.6852], ["O", 0.2268, 0.5782, 0.4971], ["H", 0.1663, 0.8849, 0.2582], ["H", 0.3376, 0.5779, 0.2812], ["H", 0.2203, 0.4031, 0.2083], ["H", 0.6421, 0.3512, 0.1906], ["H", 0.4846, 0.6166, 0.8741], ["H", 0.4009, 0.1993, 0.9083], ["H", 0.5022, 0.5917, 0.8179], ["H", 0.6335, 0.5405, 0.8477]]}, "definitions": "The barrier for holes is the channel's valence edge less the insulator's, and that for electrons is the insulator's conduction edge less the channel's. By our own rule, the glass's valence edge passes over one filled level for every 20 anions, which in oxides usually puts it 0.2 to 0.7 eV under the highest, and with nitrogen can put it further. Its conduction edge passes over up to as many empty levels that are spread over fewer than ten atoms.", "run_times": ["r²SCAN and HSE06 on the channel in our DFT code, 2 runs (3 to 12 atoms): 22 to 28 s each on 16 vCPUs (AMD EPYC, Intel Xeon).", "melt, quench and vibrations of the glass with PET-MAD, 6 runs (105 atoms): 1,181 to 1,304 s each on 4 vCPUs (Intel Xeon).", "r²SCAN relaxation of the glass in our DFT code, 6 runs (105 atoms): 92 to 478 s each on 16 vCPUs (AMD EPYC, Intel Xeon).", "levels of the glass in our DFT code, once with HSE06 and twice with dielectric-dependent PBE0, 6 runs (105 atoms): 206 to 408 s each on 16 vCPUs (AMD EPYC, Intel Xeon).", "melt and quench of the film with PET-MAD, 16 runs (132 atoms): 2,262 to 4,418 s each on 4 vCPUs (AMD EPYC).", "relaxation of the sheet on the film with PET-MAD and D3, 16 runs (168 atoms): 488 to 730 s each on 4 vCPUs (AMD EPYC).", "r²SCAN+rVV10 relaxation of the stack in our DFT code, 16 runs (168 atoms): 62 to 149 s each on 16 vCPUs (AMD EPYC)."]}